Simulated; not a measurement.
{"formula": "Ca5Si2O8(CO3)", "space_group": "P2_1/c", "property": "point defect", "of": {"defect": "interstitial Ca"}, "method": {"name": "r²SCAN supercell at one k-point, searched from several starting structures in PBEsol, relaxed in VASP, given its energies by single points in our DFT code, corrected for its size, and set against HSE06's band edges", "program": "VASP 6.6.1 for the supercells' structures, with our DFT code for their energies, our DFT code for the band edges and the permittivity, and pydefect 0.10.1 for the correction", "known_error": "This sort of defect wasn't checked systematically, but donors' levels deeper than 0.1 eV were 0.4 eV from measured ones on average, and anion vacancies' 0.6 eV; formation energies were 0.5 eV off for Schottky and Frenkel pairs, nearly all in halides, and a like calculation of neutral oxygen vacancies was 0.8 eV off. All those tests but the oxygen vacancies' had VASP's energies for the supercells, and not our DFT code's. The cells weren't relaxed again in our DFT code, which would usually change the energies only slightly. A capture's relaxation and emission peak are more sensitive to that."}, "notes": ["Charges from +2 to 0 were calculated, in a supercell of 152 atoms whose images lie 12.4 Å apart. There, at one mean-value k-point, away from Γ, VASP relaxed seven defect structures with PBEsol, and then, with r²SCAN, the best at each charge that the defect held. A relaxation stops, often at its first step in the second functional, once it is predicted to gain under 4 meV more in the first or 8 meV in the second, and that gain is counted. One that runs out of steps may have up to 50 meV left. The size correction (after Kumagai and Oba) uses a static permittivity of 8.6 to 11.8 by axis.", "The remaining notes are on the crystal's structure and ground state.", "The gap in r²SCAN is typically 20 to 30% too narrow, by our tests."], "caution": "Some of these results are doubtful; see the notes after them.", "structure": {"cell": {"a": 14.145, "b": 6.687, "c": 10.456, "beta": 101.35}, "sites": [["Ca", "4e", 0.0445, 0.0608, 0.2602], ["Ca", "4e", 0.111, 0.7418, 0.0323], ["Ca", "4e", 0.3262, 0.0082, 0.1333], ["Ca", "4e", 0.3308, 0.0086, 0.5458], ["Ca", "4e", 0.4264, 0.6599, 0.3595], ["Si", "4e", 0.1044, 0.2497, 0.0266], ["Si", "4e", 0.4434, 0.223, 0.3666], ["C", "4e", 0.2196, 0.6994, 0.3114], ["O", "4e", 0.0305, 0.1617, 0.8991], ["O", "4e", 0.0337, 0.1523, 0.6162], ["O", "4e", 0.1288, 0.7181, 0.2924], ["O", "4e", 0.1653, 0.0686, 0.1095], ["O", "4e", 0.17, 0.0766, 0.4769], ["O", "4e", 0.2638, 0.6974, 0.2141], ["O", "4e", 0.2703, 0.688, 0.4289], ["O", "4e", 0.3887, 0.1667, 0.7349], ["O", "4e", 0.4031, 0.505, 0.8607], ["O", "4e", 0.418, 0.1641, 0.9948], ["O", "4e", 0.4406, 0.7415, 0.1265]], "relaxed_in": "r²SCAN", "starting_structure": "a measured one from the Crystallography Open Database"}, "values": {"host_band_gap_eV": 6.39, "stable_charges": [2, 1, 0], "further_charges_may_be_stable": true, "transition_levels": [{"charges": "+2/+1", "above_valence_band_eV": 4.09, "below_conduction_band_eV": 2.3}, {"charges": "+1/0", "above_valence_band_eV": 4.14, "below_conduction_band_eV": 2.25}], "formation_energy_with_fermi_level_at_valence_band_top_eV": {"+2": -4.77, "+1": -0.68, "0": 3.47}, "formation_energy_with_fermi_level_in_mid_gap_eV": 1.62, "growth_for_these_energies": {"favours_the_defect": "most", "chemical_potentials_from_elements_at_0_K_eV": {"Ca": -3.54}, "in_equilibrium_with": ["elemental C", "solid Ca₂SiO₄ from the Materials Project", "solid CaO from the Materials Project"]}, "opposite_growth": {"chemical_potentials_from_elements_at_0_K_eV": {"Ca": -5.84}, "in_equilibrium_with": ["O₂ gas at 1000 K and 1 bar", "solid CaCO₃ from the Materials Project", "solid CaSiO₃ from the Materials Project"], "adds_to_formation_energy_eV": 2.31}, "unpaired_electrons": {"+2": 0, "+1": 1, "0": 0}, "capture_of_a_carrier": {"charge_before": 1, "captures": "hole", "zero_phonon_line_eV": 4.09, "relaxation_energy_eV": 2.46, "mean_phonon_energy_meV": 89, "huang_rhys_factor": 27.7, "classical_barrier_to_nonradiative_capture_eV": 0.27, "emission_peak_if_radiative_eV": 1.64, "emission_width_at_300_K_eV": 1.14}}, "ground_state": {"method": "r²SCAN", "program": "our DFT code", "energy_above_hull_meV_per_atom": 0, "magnetic_order": "none"}, "notes_on_the_results": {"notes": ["Aligned by the mean electrostatic potential, HSE06's valence-band top lies 0.78 eV below r²SCAN's, and its conduction-band bottom 0.29 eV above r²SCAN's, whose gap is 5.32 eV with the supercell's settings. Unless it is said below, a deep level stays put while those edges move, so its depth changes by that edge's shift.", "The formation energies and levels are from single points in our DFT code with r²SCAN, at the same k-point, on the structures that VASP relaxed: the perfect cell's and the defect's at charges of +2, +1 and 0. The elements' energies are our DFT code's too, as the chemical potentials are. The structures, the spins, the orbitals that decide which states count and the relaxation that follows a capture are VASP's. So are r²SCAN's own gap and band edges above, and the energy by which the perfect crystal traps a carrier, which therefore compares only roughly with the energies here.", "At a charge of +2, it has 8 O at 2.38 to 2.83 Å, 1 C at 2.57 Å and 1 Si at 2.89 Å. At a charge of +1, with one unpaired electron and 57% of the atoms' spin on one C, it has 8 O at 2.50 to 2.69 Å, 1 C at 2.54 Å and 2 Si at 2.96 to 3.05 Å. At a charge of 0, it has 8 O at 2.37 to 2.80 Å and 1 C at 2.60 Å.", "From its element at 0 K, whatever else that would form, it costs 3.54 eV less.", "At a charge of +1 the defect can capture a hole from the valence-band top, which frees 4.09 eV. The atoms then move, by 3.0 amu^½ Å in mass-weighted distance, and give 2.46 eV to phonons, so the emission peaks at 1.64 eV. Of that relaxation, 0.38 eV is the correction for the cell's size, mostly for the ions' polarisation beyond it. The motion and its forces are only those within the cell. By the forces that set off that motion, the phonons' mean energy is 89 meV, and so the Huang–Rhys factor is 28. That makes the band 1.10 eV wide at half its height in the cold, and 1.14 eV at 300 K. The two states' parabolas cross 0.27 eV up, which is the classical barrier to capture without light. Any error in HSE06's gap passes into these energies. Stiff modes rule the phonons' mean energy, so the Huang–Rhys factor is a lower bound. The hole is taken from its band's edge, though by this method it first traps itself in this crystal, by 0.97 eV, which would lower the zero-phonon line by as much. In our tests in GaN, this method's emission peaks were 0.15 to 0.9 eV too low.", "No run was made at a negative charge, since the search stops where PBEsol shows no level of the defect's own for more electrons, so such a state isn't ruled out.", "O₂ is taken as no richer than at 1000 K and 1 bar, and all else is at 0 K. With the Fermi level less than 2.38 eV above the valence-band top its energy is below zero, so it would form until it had pushed the Fermi level back.", "The charge +1 is stable by only 0.03 eV, which is within this method's error, so it may not be stable at all. Only its likeliest places were calculated, so a lower one may have been missed. Only the nearest neighbours are listed, so longer bonds may be left out. HSE06 often makes so wide a gap too narrow, by a few tenths of an eV or, in the widest, by over 2 eV, so levels may lie further from one edge or both than is given, and one just inside the true gap may be missed. The edges' error also passes into the formation energies of charged states, and of those with a shallow or localised carrier."]}, "run_times": {"this_property": ["Our DFT code, r²SCAN single point (76 atoms, 12 k-points): 11 s on 16 vCPUs (AMD EPYC).", "Our DFT code, HSE06 single point with band energies (76 atoms, 9 k-points, bands at 1 k-point): 6.3 min on 32 vCPUs (AMD EPYC).", "Our DFT code, r²SCAN single point with band energies (76 atoms, 30 k-points, bands at 4 k-points): 28 s on 16 vCPUs (AMD EPYC).", "Our DFT code, r²SCAN DFPT Γ-point phonons, permittivity and Born charges with their ground state (76 atoms, 12 k-points, further k-points of its own for the field's response): 6.1 min on 16 vCPUs (AMD EPYC).", "pydefect, finite-size charge corrections, 9 runs: 2 to 3 s each on 4 vCPUs (AMD EPYC), summing to 22 s.", "Our DFT code, r²SCAN single point, 4 runs (1 k-point): from 84 s (153 atoms) to 3.5 min (152 atoms) on 4 vCPUs (Intel Xeon), summing to 9.1 min.", "Its runs, timed or not, include those on the perfect crystal, and any on an element, but not those behind its hull of competing phases."]}}